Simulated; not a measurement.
{"formula": "La2WO6", "space_group": "P2_12_12_1", "property": "orbital make-up of the electronic states", "method": {"name": "r²SCAN, with Löwdin's projections of the states", "program": "our DFT code", "known_error": "In our tests on 61 crystals, our DFT code and VASP agreed within 0.05 eV on a centre and 1 point on a share nine times in ten, but another choice of orbitals often changes a share by 10 to 60% of itself, and typically moves a centre by 0.1 eV, or by 0.3 for an early metal's d and 0.7 for a metal's p."}, "notes": ["Our DFT code projects the states on free atoms' orbitals, made orthogonal by Löwdin's method, and our own script averages over energy, so counts and shares are approximate.", "A shell's centre is the mean energy of the middle 80% of its filled states, over all its element's atoms, and its marks are the means around their 10% and 90% points. Its count includes its share of the bonds, so a formally empty shell has one too.", "What a shell has below the lowest energy that is counted, as in the 2s bands of N, O and F, is left out, so its count can be short.", "Energies are from the valence-band top, and states are counted down to −12 eV. A shell may have gaps between its marks, so its centre is a mean and needn't be a level. Weight in a distant band can pull a mark far out, and the centre too.", "The shares of the highest filled and the lowest empty state are means over any states that are degenerate with them. Those within 0.3 eV can differ, since a flatter band nearby can outweigh that state.", "The rest of the states lies in shells that aren't named, such as most elements' outer s, or in no orbital, as between the atoms. Most metals' empty p shells aren't projected on, so their neighbours' counts and shares take in part of that weight.", "The d shell of La is wide enough to take in part of the neighbours' states, so its weight in the filled states can be too high.", "The f shell of La is empty in the free atom, so its count is mixed in from other states, and its weight in the filled states depends much on the projection.", "r²SCAN puts the empty f levels of La too low, so their share of the lowest empty states can be too high.", "These states are calculated without spin–orbit coupling, which would split W 5d.", "The remaining notes are on the crystal's structure and ground state.", "A crystal with this formula and space group has been made, but this one began from another, predicted structure, and needn't have the same arrangement of atoms.", "In a wide-gap oxide of Ti, V, Nb, Ta, Mo or W, the gap in r²SCAN is typically 0 to 15% below the measured edge of absorption, by our tests."], "values": {"filled_shells": {"La 5d": {"electrons_per_atom": 1.1, "centre_eV": -2.49, "lower_mark_eV": -4.3, "upper_mark_eV": -0.8}, "La 4f": {"electrons_per_atom": 0.2, "centre_eV": -1.44, "lower_mark_eV": -3.6, "upper_mark_eV": -0.3}, "W 5d": {"electrons_per_atom": 3.0, "centre_eV": -3.95, "lower_mark_eV": -4.4, "upper_mark_eV": -3.1}, "O 2p": {"electrons_per_atom": 4.8, "centre_eV": -1.9, "lower_mark_eV": -4.1, "upper_mark_eV": -0.4}}, "shares_within_0.3_eV_of_the_valence_band_top_percent": {"O 2p": 91, "La 5d": 3, "La 4f": 2, "the rest": 3}, "shares_within_0.3_eV_of_the_conduction_band_bottom_percent": {"W 5d": 58, "O 2p": 22, "La 5d": 12, "La 4f": 5, "the rest": 4}, "shares_of_the_highest_filled_state_percent": {"O 2p": 91, "La 5d": 3, "La 4f": 2, "the rest": 4}, "shares_of_the_lowest_empty_state_percent": {"W 5d": 57, "O 2p": 19, "La 5d": 14, "La 4f": 5, "the rest": 5}}, "structure": {"cell": {"a": 5.473, "b": 9.418, "c": 10.378}, "sites": [["La", "4a", 0.0276, 0.1051, 0.4583], ["La", "4a", 0.0241, 0.2202, 0.8657], ["W", "4a", 0.0413, 0.4963, 0.3555], ["O", "4a", 0.0647, 0.8527, 0.0211], ["O", "4a", 0.1727, 0.9513, 0.2771], ["O", "4a", 0.1803, 0.6343, 0.2455], ["O", "4a", 0.2041, 0.6359, 0.8245], ["O", "4a", 0.2151, 0.1099, 0.0606], ["O", "4a", 0.2526, 0.5884, 0.4897]], "relaxed_in": "r²SCAN", "starting_structure": "a calculated one from the Alexandria database"}, "ground_state": {"method": "r²SCAN", "program": "our DFT code", "energy_above_hull_meV_per_atom": 0, "magnetic_order": "none"}, "run_times": {"this_property": ["Our DFT code, r²SCAN single point with density of states (36 atoms, 45 k-points, 360-point k-mesh for the density of states): 3.4 min on 16 vCPUs (AMD EPYC)."]}}